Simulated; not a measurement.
{"property": "adsorption energy", "adsorbate": "TiBr4", "adsorbate_name": "titanium tetrabromide", "adsorbate_formula": "Br4Ti", "surface": "bare Mo(110)", "series": ["Adsorption of compounds of Ti on bare Mo(110), changing the ligands", "Adsorption of the compounds MBr4 on bare Mo(110), changing the central atom M", "Adsorption of TiBr4 on the close-packed faces of bare metals, changing the metal", "Adsorption of TiBr4 on the metals, nitrides and oxides that meet in selective deposition, changing the surface"], "definition": "The energy of the slab with one adsorbate, less those of the relaxed clean slab and the free adsorbate, so that a negative one means binding. It has no zero-point, thermal or spin–orbit term.", "method": "Plane-wave PAW DFT, with a dipole correction and Gaussian smearing of 0.2 eV, extrapolated to none. r²SCAN+rVV10 relaxed the slabs at a cutoff of 570 eV with a Γ-centred 3×3 mesh. rev-vdW-DF2 and vdW-DF2 each relaxed the lowest structure and its references again, with no search of its own (so a looser form may be lower in it) and with the slab scaled to its own lattice, at 510 eV (570 for vdW-DF2). The free adsorbate is in a box, at Γ with 0.01 eV of smearing. The DFT code's cutoffs are the middle of a smooth edge, and its single points have its search for lower electronic states. The slab's runs have no spin, and that with the adsorbate was tested for a magnetic state.", "slab": "The slab was cut from the bulk crystal, with 4 atomic layers. The lowest 2 are held at the bulk's places. Its cell has 64 Mo, and one adsorbate on one side, which is 0.89 per nm².", "search": "The learned potential PET-MAD with D3 and another learned potential proposed poses from 208 starts and 48 further moves. DFT took a few steps in 11 trials, and went on to relax 5. The search was for the whole molecule, and didn't look for its reactions, whose products may lie much lower. Starts were put in contact, so a barrier may lie between the gas and a structure here.", "known_errors": "Against 16 measured energies of NH₃ and small organic molecules on Cu, Ag, Au and Pt, r²SCAN+rVV10 failed our check. It missed them by 0.22 eV on average (31% of their mean), always binding too strongly, and changes between like cases by 0.22 eV (42%). The other methods' errors in the energies were 11% in rev-vdW-DF2, 34% in vdW-DF2 and 55% in RPBE (4 cases). None of those adsorbates had Br or Ti. Against the RPA on its own structures, on Cu, Ru, Mo and TiN, r²SCAN+rVV10 bound molecules more strongly by 0.42 eV on average (44%, in 38 cases), and atoms and radicals by 0.45 eV (12%, in 17). rev-vdW-DF2 did so by 21% and 13%. In 70 random cases, two searches that were at least as thorough as this one differed by over 0.05 eV in five (by up to 1.2 eV, or about 50%), and in a sixth only one of them found a minimum with the molecule whole. So a lower structure is missed in a few per cent or more. In 25 cases, 1.3 to 2 times the area moved the energy by 0.02 eV on average (1%), and 0.19 at most. On ten metallic faces two more held layers moved CO's and O's energies by 0.06 eV on average (2%), and by 0.13 at most.", "doubts": ["Some of these results are doubtful; see the notes after them."], "adsorption_energy_eV": {"r²SCAN+rVV10": -4.8, "rev-vdW-DF2": -4.37, "vdW-DF2": -2.69}, "agreement": "The 3 functionals agree on the sign. They span 2.11 eV, or 44% of r²SCAN+rVV10's value.", "lower_product_from_another_start": {"about": "So in r²SCAN+rVV10 the whole adsorbate is at best metastable. The barrier to this wasn't calculated and may be high, and other products may lie lower.", "binding": "It is split into Br2Ti (bonded to the surface's Mo) and 2 × Br (bonded to the surface's Mo). Within the adsorbate 2 Br–Ti bonds opened.", "energy_from_the_same_zero_eV": {"r²SCAN+rVV10": -4.87, "rev-vdW-DF2": -4.42, "vdW-DF2": -2.83}}, "in_r²SCAN+rVV10": {"geometry": {"about": "A bond here is a distance within 0.4 Å of the sum of two covalent radii, or 0.3 Å with H.", "binding": "Its Ti is bonded to 4 Mo of the surface; 2 of its Br are each bonded to 3 Mo of the surface; 2 of its Br are each bonded to 2 Mo of the surface.", "bonds_to_the_surface": {"adsorbate Ti (which had bonds to 4 Br) to surface Mo": {"ang": [2.51, 2.51, 3.25, 3.25], "bond_index_ICOBI": [0.87, 0.87, 0.2, 0.2]}, "adsorbate Br (which had bonds to 1 Ti) to surface Mo": {"ang": [2.69, 2.69, 2.73, 2.74, 2.74, 2.75, 2.84, 2.84, 2.88, 2.88], "bond_index_ICOBI": [0.29, 0.29, 0.28, 0.28, 0.23, 0.23, 0.21, 0.21, 0.21, 0.21]}}, "height_of_its_lowest_Ti_over_the_outermost_Mo_ang": 2.0, "its_most_changed_bonds_free_and_adsorbed_ang": {"Br–Ti": [[2.32, 2.899], [2.321, 2.899], [2.32, 2.607], [2.321, 2.607]]}, "largest_move_in_the_slab_but_for_H_ang": {"Mo": 0.11}, "shortest_distance_to_its_periodic_images_ang": 5.6}, "parts_of_the_energy_eV": {"straining_the_slab": 0.34, "straining_the_adsorbate": 4.64, "between_its_periodic_images_without_the_slab": -0.01, "joining_the_two_in_those_shapes": -9.77}, "rVV10's_term_within_the_whole_eV": -0.94, "bader_charges_e": {"net_on_the_adsorbate's_atoms": -1.22, "at_its_closest_bonds_before_and_after": {"adsorbate Ti (which had bonds to 4 Br)": [1.87, 1.24], "adsorbate Br (which had bonds to 1 Ti)": [-0.47, -0.6], "surface Mo": [-0.07, -0.05]}}, "dipole_of_the_free_adsorbate_debye": 0.0, "work_function_clean_and_covered_eV": [4.74, 4.13], "d_band_centre_of_the_clean_site_from_the_fermi_level_eV": {"Mo": -0.22}, "vibrations": {"about": "Harmonic and unscaled. The slab is fixed but for atoms bonded to the adsorbate (unless 6.5 or more times as heavy as their partner), so some modes are partly the slab's. The zero-point change is with all of it fixed. The adsorbed list has only modes with over 12% of their kinetic energy on the adsorbate. Modes against the surface are rough, and those under 100 cm⁻¹ aren't listed.", "free_per_cm": [396, 395, 395, 232], "adsorbed_per_cm": [287, 244, 215, 195, 172, 157, 152, 134, 131, 123, 122, 120, 112, 105], "change_of_zero_point_energy_on_adsorption_eV": 0.0}, "other_relaxed_structures": [{"binding": "Its Ti is bonded to 4 Mo of the surface; 2 of its Br are each bonded to 1 Mo of the surface; 2 of its Br are each bonded to 3 Mo of the surface.", "closest_bonds": ["adsorbate Ti (which had bonds to 4 Br) to surface Mo, 2.56 Å", "adsorbate Ti (which had bonds to 4 Br) to surface Mo, 2.56 Å"], "energy_from_the_same_zero_eV": -4.63}], "structure": {"about": "In Å, from the slab's nearest atom, with z along the outward normal.", "cell_ang": [[10.891, 0.0, 0.0], [-3.63, 10.268, 0.0], [0.0, 0.0, 28.0]], "adsorbate": ["Ti 0.40 -1.36 2.07", "Br -2.16 -1.43 2.57", "Br 0.25 1.53 2.26", "Br 2.95 -1.28 2.57", "Br 0.54 -4.25 2.26"], "nearest_atoms_of_the_slab": ["Mo 0.00 0.00 0.00", "Mo 0.79 -2.71 0.00", "Mo 1.83 -5.26 0.12", "Mo -1.04 2.54 0.12", "Mo -1.89 -2.59 0.11", "Mo 2.68 -0.12 0.11", "Mo -0.99 -5.20 0.07", "Mo 1.78 2.48 0.07", "Mo -2.81 -0.08 0.12", "Mo 3.61 -2.64 0.12", "Mo -4.61 -2.65 0.04", "Mo 5.40 -0.07 0.04"]}}, "as_the_other_functionals_relaxed_it": {"rev-vdW-DF2": {"lattice_longer_by_percent": 0.1, "bond_from_its_Ti_to_Mo_ang": 2.51}, "vdW-DF2": {"lattice_longer_by_percent": 2.7, "binding": "Its Ti is bonded to 4 Mo of the surface; 2 of its Br are each bonded to 1 Mo of the surface; 2 of its Br are each bonded to 2 Mo of the surface.", "bond_from_its_Ti_to_Mo_ang": 2.64}}, "orbital_levels_from_the_vacuum_eV": {"about": "An empty level within 1.2 eV of the vacuum is left out.", "r²SCAN+rVV10": {"free_adsorbate": {"highest_filled": -7.85, "lowest_empty": -4.44}}}, "notes_on_the_results": {"doubts": ["It counts as whole, but has 2 Br–Ti bonds stretched by over 18%, and so has gone part of the way to a reaction."]}, "runs_below": "They are those on the slab with its adsorbate, and any that ran out of memory. The references' had like inputs, and are left out with their warnings. The first steps were stopped after six on purpose, which the DFT code can call a failure.", "run_times": ["relaxations with a learned potential, and not DFT (69 atoms): 24 s on one shared H100.", "search for poses with the learned potential PET-MAD-S 1.6.0 and D3 (69 atoms): 570 s on 16 vCPUs (AMD EPYC).", "r²SCAN+rVV10 first steps from several poses in the DFT code, 4 runs (69 atoms): 340 to 1,423 s each on 8 vCPUs (AMD EPYC, Intel Xeon).", "r²SCAN+rVV10 relaxation, 2 runs (69 atoms): 333 to 419 s each on 8 vCPUs (AMD EPYC).", "r²SCAN+rVV10 forces at displaced structures, for vibrations, in the DFT code (69 atoms): 19,179 s on 8 vCPUs (Intel Xeon).", "r²SCAN+rVV10 single point (69 atoms): 2,008 s on 16 vCPUs (Intel Xeon).", "r²SCAN+rVV10 single point, 2 runs (69 atoms): 535 to 784 s each on 8 vCPUs (Intel Xeon).", "run in the DFT code that needed more memory: 310 s on 8 vCPUs (AMD EPYC).", "rev-vdW-DF2 relaxation, 2 runs (69 atoms): 208 to 437 s each on 8 vCPUs (Intel Xeon).", "rev-vdW-DF2 single point, 2 runs (69 atoms): 142 to 275 s each on 8 vCPUs (Intel Xeon).", "vdW-DF2 relaxation, 2 runs (69 atoms): 962 to 1,218 s each on 8 vCPUs (Intel Xeon).", "vdW-DF2 single point, 2 runs (69 atoms): 54 s each on 16 vCPUs (AMD EPYC)."]}